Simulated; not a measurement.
{"formula": "ZrNb3", "space_group": "Cmcm", "property": "optical response and colour of a metal", "method": {"name": "r²SCAN", "program": "dft", "known_error": "In our tests on 21 metals, its reflectance near 633 nm missed the measured one by 4 percentage points in the median, but by 19 to 28 in copper, TiN and AuAl₂, and in an earlier test by 38 in VN."}, "notes": ["The spectrum is that of independent particles, without local fields or spin–orbit coupling. The free electrons' damping isn't calculated, but taken as 0.1 eV. The transitions between bands are smeared by 0.1 eV, and their lifetimes, which would smooth peaks and dips, are left out.", "A reflectance is a flat surface's at normal incidence, and the colour is that of its mirror reflection in daylight. They and ε are means over polarisations. The film is free-standing and has that mean ε, and the sunlight is AM1.5G. The sphere is far smaller than the wavelength, and a value for a range is a mean over photon energy.", "The lowest plasmon is taken as the first energy at which ε₁ rises through zero with an ε₂ under 2, or under 5 if that zero is sharp. The strongest peak of energy loss can lie far higher. Over 8 eV ε₁ often grazes zero, so the plasmon can be many eV wide, and another zero could have counted. Its energy hasn't been tested against measurement."], "structure": {"cell": {"a": 6.856, "b": 9.624, "c": 4.658}, "sites": [["Zr", "4c", 0, 0.1166, 0.25], ["Nb", "4c", 0, 0.6287, 0.25], ["Nb", "8g", 0.2276, 0.3767, 0.25]], "relaxed_in": "r²SCAN", "starting_structure": "a calculated one from the Alexandria database"}, "values": {"unscreened_plasma_energy_of_free_electrons_eV": 5.41, "least_unscreened_plasma_energy_over_polarisations_eV": 5.28, "polarisation_of_plasmon_and_onset": "none, as they are those of the mean ε", "lowest_plasmon_eV": 12.57, "interband_onset_eV": null, "reflectance_percent": {"450 nm": 52, "550 nm": 53, "633 nm": 62, "650 nm": 64}, "permittivity_at_633_nm": {"ε1": -7.5, "ε2": 15}, "interband_ε2": {"0.5 eV": 159, "0.75 eV": 86, "1 eV": 44, "1.25 eV": 29, "1.5 eV": 21, "2 eV": 15, "3 eV": 17, "5 eV": 15}, "plasmonic_quality_−ε1/ε2_at_633_nm": 0.5, "colour_CIELAB": {"L*": 79, "a*": 4, "b*": 3, "C*": 5}, "sunlight_absorbed_by_an_opaque_piece_percent": 31, "daylight_through_a_10_nm_film_percent": 27, "width_of_hyperbolic_range_eV": 0.0, "absorption_of_a_small_sphere_in_water_um2_per_um3": {"400 to 700 nm": 15, "700 to 1350 nm": 3.2}, "mean_interband_ε2_from_800_to_2500_nm": 59}, "ground_state": {"method": "r²SCAN", "program": "dft", "energy_above_hull_meV_per_atom": 80, "magnetic_order": "none"}, "notes_on_the_results": {"notes": ["The free electrons' plasma energy is 5.41 eV (5.6 along a, 5.3 along b and 5.3 along c). The mean ε₁ first rises through zero at 11.39 eV, but with an ε₂ of 2.0 that is too damped to count as a plasmon. With such a loss a zero counts only if its width is under a fifth of its energy, and this one's width is more than that energy. The lowest zero that is sharp, or has little loss, is the plasmon at 12.57 eV.", "Up to 8 eV, the mean ε₂ of the transitions between bands has a local peak of 18 at 4.6 eV. It is already over 1 at 0.3 eV, the lowest energy that is looked at, so no onset is given. A clear window, in which it stays under 1 just above the plasmon, is looked for only where the plasmon lies under 5 eV.", "At 633 nm, depending on the polarisation, it reflects 57% along a, 66% along b and 62% along c, a contrast of 9 points.", "The absorption of a small sphere of it in water has no strong, clear peak between 0.5 and 5 eV, but rises to 32 μm² per μm³ by 5 eV. The sphere's plasmon needs ε₁ near −3.5 and a small ε₂.", "From 2.22 eV to 2.92 eV, ε₁ is negative for one polarisation and positive for another. But to count as hyperbolic it has to be larger in size than ε₂ in both, and no such range is 0.05 eV wide. Within that stretch it comes nearest at 2.76 eV, where ε is 0.70 + 19i along a, −0.14 + 17i along b and −0.72 + 18i along c."]}, "run_times": {"this_property": ["r²SCAN single point with independent-particle optics (8 atoms, 420 k-points, 210-point k-mesh for the optics, 138 bands, k·p interpolation between the k-points): 1.7 min on 4 vCPUs (Intel Xeon)."]}}